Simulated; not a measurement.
{"formula": "SrP8N14", "space_group": "Cmcm", "property": "phonon spectrum", "method": {"name": "harmonic phonons by finite displacements in r²SCAN", "program": "The DFT code for the forces and phonopy 4.13 for the interpolation, with our own scripts for the force constants and sums", "known_error": "In our tests of r²SCAN on insulators without moments, the highest optical frequency at Γ, without any longitudinal shift, was typically 1.3% from the measured one (91 crystals) and the entropy at 298 K 1.2% (62), with nine in ten within about 6 and 4%, but one soft polar mode was 30% too low."}, "notes": ["The force constants are from frozen waves at 6 distinct wavevectors, on a superlattice that is at least 10 Å across. One 10.5 Å across wasn't run, since it might have passed our limits on one calculation's memory, time or number of runs.", "The LO–TO splitting is from Born charges and ε∞ found by perturbation theory with r²SCAN.", "The optical frequencies at Γ are without the shift of the longitudinal modes.", "The sums over the modes are given whether or not the crystal survives to each temperature, and leave out anharmonicity and thermal expansion.", "An instability between the calculated wavevectors could be missed, as could a weak one to a uniform strain.", "The Debye temperature is that of a Debye spectrum with the same mean frequency, and can lie far from the usual one, which rests on the sound waves.", "The dispersion's lines are in the reciprocal axes of the conventional cell, and run from Γ up to the wave that doubles the primitive cell. A point with * is interpolated, which is least sure for the lowest branches, and can make a real mode imaginary. At ζ = 0 the longitudinal modes have their shift for that direction. Only the lowest and the highest modes are listed, and … stands for the rest.", "Wavevectors q are in the reciprocal axes of the conventional cell.", "The remaining notes are on the crystal's structure and ground state.", "The gap in r²SCAN is typically 20 to 30% too narrow, by our tests."], "values": {"has_imaginary_modes": false, "highest_frequency_cm-1": 1580, "optical_frequencies_at_gamma_cm-1": [45, 46, 67, 74, 85, 101, 103, 105, 111, 118, 125, 136, 137, 142, 146, 177, 180, 214, 217, 227, 228, 230, 230, 253, 257, 266, 267, 285, 293, 302, 307, 325, 333, 336, 341, 350, 356, 356, 357, 362, 362, 399, 402, 413, 414, 418, 424, 428, 435, 441, 441, 445, 453, 495, 496, 496, 497, 497, 497, 497, 500, 501, 503, 522, 540, 562, 562, 563, 566, 576, 576, 583, 584, 584, 584, 665, 666, 674, 674, 676, 676, 738, 766, 768, 776, 796, 802, 803, 815, 821, 822, 830, 832, 836, 837, 841, 845, 847, 847, 850, 853, 878, 878, 883, 885, 893, 893, 931, 955, 957, 957, 959, 1014, 1070, 1070, 1086, 1086, 1087, 1087, 1104, 1104, 1105, 1105, 1203, 1203, 1205, 1205, 1234, 1234, 1266, 1266, 1360, 1360, 1524, 1580], "highest_longitudinal_frequency_at_gamma_cm-1": 1580, "frequencies_at_zone_boundary_cm-1": {"q = (0, 0, 1/2)": [27, 27, 27, 27, 53, 53, 83, 83, 88, 88, 114, 114, 121, 121, 137, 137, 161, 161, 179, 179, 216, 216, 228, 228, 230, 230, 255, 255, 266, 266, 289, 289, 305, 305, 331, 331, 337, 337, 354, 354, 357, 357, 362, 362, 401, 401, 416, 416, 417, 417, 432, 432, 444, 444, 448, 448, 496, 496, 497, 497, 497, 497, 498, 498, 502, 502, 540, 540, 562, 562, 565, 565, 576, 576, 583, 583, 584, 584, 665, 665, 674, 674, 676, 676, 767, 767, 775, 775, 798, 798, 813, 813, 825, 825, 833, 833, 837, 837, 844, 844, 847, 847, 852, 852, 878, 878, 885, 885, 893, 893, 956, 956, 958, 958, 1014, 1014, 1070, 1070, 1086, 1086, 1087, 1087, 1104, 1104, 1105, 1105, 1203, 1203, 1205, 1205, 1234, 1234, 1266, 1266, 1360, 1360, 1580, 1580], "q = (1, 0, 0)": [62, 71, 103, 103, 109, 116, 116, 129, 142, 142, 144, 163, 163, 172, 234, 244, 257, 257, 258, 264, 266, 267, 268, 273, 273, 279, 300, 302, 329, 329, 339, 341, 350, 350, 361, 362, 363, 368, 369, 372, 380, 384, 386, 387, 407, 408, 410, 412, 425, 429, 430, 437, 437, 439, 442, 446, 464, 464, 466, 468, 482, 484, 495, 496, 498, 498, 499, 500, 508, 511, 521, 522, 530, 530, 530, 532, 589, 589, 673, 673, 694, 696, 702, 704, 719, 724, 750, 762, 770, 770, 774, 778, 784, 787, 789, 791, 843, 845, 851, 853, 863, 864, 864, 868, 871, 871, 877, 877, 885, 885, 919, 920, 990, 991, 1008, 1009, 1031, 1032, 1077, 1077, 1079, 1079, 1192, 1193, 1204, 1205, 1229, 1237, 1240, 1253, 1277, 1284, 1362, 1366, 1400, 1400, 1434, 1436], "q = (1, 0, 1/2)": [66, 66, 103, 103, 116, 116, 118, 118, 142, 142, 155, 155, 167, 167, 240, 240, 258, 258, 260, 260, 267, 267, 269, 269, 277, 277, 301, 301, 329, 329, 340, 340, 350, 350, 362, 362, 365, 365, 371, 371, 382, 382, 387, 387, 408, 408, 410, 410, 427, 427, 432, 432, 440, 440, 444, 444, 465, 465, 466, 466, 483, 483, 496, 496, 498, 498, 499, 499, 510, 510, 521, 521, 530, 530, 531, 531, 589, 589, 673, 673, 695, 695, 703, 703, 721, 721, 758, 758, 765, 765, 780, 780, 787, 787, 788, 788, 844, 844, 852, 852, 864, 864, 866, 866, 871, 871, 877, 877, 885, 885, 919, 919, 990, 990, 1009, 1009, 1032, 1032, 1077, 1077, 1079, 1079, 1192, 1192, 1204, 1204, 1232, 1232, 1248, 1248, 1280, 1280, 1364, 1364, 1400, 1400, 1435, 1435], "q = (1/2, 1/2, 0)": [91, 93, 103, 103, 107, 108, 112, 118, 136, 137, 153, 163, 180, 187, 190, 191, 222, 222, 253, 259, 260, 262, 268, 278, 306, 306, 314, 320, 327, 328, 336, 339, 353, 361, 362, 364, 376, 378, 381, 382, 394, 394, 396, 397, 403, 404, 406, 408, 426, 426, 428, 429, 440, 441, 441, 442, 458, 459, 461, 461, 463, 464, 467, 469, 469, 472, 494, 495, 530, 530, 542, 544, 559, 562, 578, 579, 579, 580, 634, 638, 644, 644, 692, 693, 723, 725, 726, 735, 770, 772, 776, 789, 794, 818, 819, 824, 842, 843, 843, 848, 864, 864, 864, 866, 883, 883, 931, 932, 934, 934, 938, 938, 967, 968, 973, 973, 1001, 1002, 1096, 1096, 1099, 1099, 1183, 1186, 1199, 1203, 1233, 1240, 1241, 1253, 1257, 1262, 1307, 1307, 1393, 1393, 1440, 1440], "q = (1/2, 1/2, 1/2)": [92, 92, 103, 103, 107, 107, 115, 115, 137, 137, 158, 158, 185, 185, 190, 190, 222, 222, 256, 256, 260, 260, 274, 274, 306, 306, 317, 317, 328, 328, 337, 337, 357, 357, 363, 363, 378, 378, 381, 381, 394, 394, 397, 397, 403, 403, 407, 407, 427, 427, 428, 428, 441, 441, 442, 442, 458, 458, 462, 462, 463, 463, 468, 468, 471, 471, 494, 494, 530, 530, 543, 543, 560, 560, 579, 579, 580, 580, 636, 636, 644, 644, 692, 692, 725, 725, 730, 730, 773, 773, 778, 778, 806, 806, 824, 824, 842, 842, 846, 846, 864, 864, 865, 865, 883, 883, 932, 932, 934, 934, 938, 938, 967, 967, 973, 973, 1001, 1001, 1096, 1096, 1099, 1099, 1185, 1185, 1202, 1202, 1235, 1235, 1247, 1247, 1260, 1260, 1307, 1307, 1393, 1393, 1440, 1440]}, "dispersion_cm-1": {"(ζ, 0, 0)": {"ζ = 0": [0, 0, 0, 45, 46, 67, 74, 85, 101, 105, 111, 113, 118, 125, 136, 137, 142, "…", 1266, 1359, 1359, 1372, 1524, 1579], "ζ = 1/2*": [71, 72, 78, 86, 93, 105, 109, 118, 119, 126, 135, 137, 147, 155, 166, "…", 1367, 1373, 1373, 1483, 1495], "ζ = 1": [62, 71, 103, 103, 109, 116, 116, 129, 142, 142, 144, 163, 163, 172, 234, "…", 1362, 1366, 1400, 1400, 1434, 1436]}, "(0, ζ, 0)": {"ζ = 0": [0, 0, 0, 45, 46, 67, 74, 85, 101, 103, 105, 117, 118, 125, 136, 137, 142, "…", 1234, 1266, 1266, 1359, 1359, 1524, 1579], "ζ = 1/2*": [95, 95, 105, 105, 114, 114, 121, 123, 177, 182, 182, 186, 224, 228, 229, 239, "…", 1300, 1301, 1390, 1390, 1443, 1444], "ζ = 1": [62, 71, 103, 103, 109, 116, 116, 129, 142, 142, 144, 163, 163, 172, 234, "…", 1362, 1366, 1400, 1400, 1434, 1436]}, "(0, 0, ζ)": {"ζ = 0": [0, 0, 0, 45, 46, 67, 74, 85, 101, 103, 105, 111, 118, 126, 136, 137, 142, "…", 1234, 1234, 1266, 1266, 1359, 1359, 1579, 1579], "ζ = 1/4*": [14, 14, 27, 39, 40, 73, 75, 79, 93, 98, 109, 116, 117, 125, 137, "…", 1234, 1234, 1266, 1266, 1359, 1359, 1580, 1580], "ζ = 1/2": [27, 27, 27, 27, 53, 53, 83, 83, 88, 88, 114, 114, 121, 121, 137, 137, 161, 161, 179, 179, 216, 216, 228, 228, 230, 230, 255, 255, 266, 266, 289, 289, "…", 1205, 1205, 1234, 1234, 1266, 1266, 1359, 1359, 1580, 1580]}}, "density_of_states": {"bin_width_cm-1": 100, "percent_of_modes": [2, 8, 9, 13, 14, 9, 4, 7, 10, 6, 4, 3, 5, 2, 1, 0]}, "mean_frequency_cm-1": 620, "mean_frequency_by_element_cm-1": {"Sr": 113, "P": 589, "N": 674}, "debye_temperature_of_the_mean_frequency_K": 1190, "widest_gap_cm-1": 10, "branch_groups": [{"branches": 84, "range_cm-1": [0, 708], "kinetic_energy_percent": {"N": 57, "P": 36}}, {"branches": 34, "range_cm-1": [718, 1070], "kinetic_energy_percent": {"N": 59, "P": 41}}, {"branches": 20, "range_cm-1": [1077, 1580], "kinetic_energy_percent": {"N": 82, "P": 18}}], "zero_point_energy_meV_per_atom": 115.3, "vibrational_free_energy_meV_per_atom": {"50 K": 115, "100 K": 115, "200 K": 110, "298 K": 102, "600 K": 48, "1000 K": -72}, "vibrational_entropy_J_per_K_mol_atoms": {"50 K": 0.5, "100 K": 2.0, "200 K": 6.4, "298 K": 10.9, "600 K": 22.9, "1000 K": 34.0}, "isochoric_heat_capacity_J_per_K_mol_atoms": {"50 K": 1.2, "100 K": 3.8, "200 K": 9.3, "298 K": 13.5, "600 K": 20.2, "1000 K": 23.0}, "isochoric_specific_heat_at_298_K_J_per_g_K": 0.585, "mean_on_site_force_constant_N_per_m": {"Sr": 81, "P": 802, "N": 487}, "rms_displacement_along_one_axis_at_298_K_Å": {"Sr": 0.09, "P": 0.055, "N": 0.072}, "rms_displacement_along_one_axis_at_0_K_Å": {"Sr": 0.043, "P": 0.037, "N": 0.052}, "rms_displacement_by_axis_at_298_K_Å": {"Sr": {"a": 0.096, "b": 0.089, "c": 0.084}, "P": {"a": 0.054, "b": 0.054, "c": 0.056}, "N": {"a": 0.074, "b": 0.069, "c": 0.073}}}, "structure": {"cell": {"a": 8.62, "b": 5.121, "c": 24.476}, "sites": [["Sr", "4a", 0, 0, 0], ["P", "16h", 0.1658, 0.2185, 0.1889], ["P", "16h", 0.1728, 0.4739, 0.5895], ["N", "8f", 0, 0.1247, 0.1706], ["N", "8f", 0, 0.3811, 0.5759], ["N", "8g", 0.2072, 0.2499, 0.25], ["N", "16h", 0.207, 0.2387, 0.0658], ["N", "16h", 0.2069, 0.4928, 0.6587]], "relaxed_in": "r²SCAN", "starting_structure": "a calculated one from the Open Quantum Materials Database"}, "ground_state": {"method": "r²SCAN", "program": "dft", "energy_above_hull_meV_per_atom": 0, "magnetic_order": "none"}, "notes_on_the_results": {"notes": ["The zone's boundary is listed only where a wave doubles the cell. The softest mode there has 48% of its kinetic energy on P, 38% on N and 14% on Sr."]}, "run_times": {"this_property": ["r²SCAN single point, 171 runs: from 18 s (46 atoms, 64 k-points) to 87 s (92 atoms, 32 k-points) on 16 vCPUs, summing to 2.0 h.", "r²SCAN DFPT permittivity and Born charges with their ground state (46 atoms, 21 k-points, further k-points of its own for the field's response): 33 s on 16 vCPUs (AMD EPYC).", "phonopy, phonon spectrum and thermal properties from given force constants (46 atoms): 11 s on 4 vCPUs (AMD EPYC).", "phonopy, phonon density of states from given force constants (46 atoms): 5 s on 4 vCPUs (AMD EPYC).", "phonopy, phonon dispersion from given force constants (46 atoms): 2 s on 4 vCPUs (AMD EPYC).", "Together these used 32 vCPU-hours."]}}